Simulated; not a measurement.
{"material": "amorphous AlPO₄ on SiGe₃", "family": "amorphous insulators on silicon, germanium and other cubic channels", "design": {"channel": "SiGe3", "host": "Al", "guest": "P", "share": 0.5, "nitrogen": 0}, "what": "one cell of amorphous AlPO₄", "formula": "Al19O76P19", "method": "Quenched from the melt with the learned potential PET-MAD, which also gave the vibrations, and relaxed with its cell in r²SCAN (our DFT code). The gap with vibrations is from one snapshot, so its difference from the gap at rest is noisy. A gap is at Γ. It passes over one filled level for every 20 anions, and up to as many empty ones that are spread over fewer than ten atoms. The optical permittivity is from r²SCAN in VASP.", "check_against_measurements": {"summary": "This method failed its check, against internal photoemission from one group on 12 channels and photoemission from seven groups on silicon. Between channels, a change in the insulator's conduction edge over the channel's valence edge was 0.68 eV off (root mean square), where 0.5 was allowed and predicting no change gives 0.70. A change of insulator was 0.69 eV off for electrons, against 0.64, and 0.87 for holes, against 0.92. Without silica, both were about twice as far off as predicting no change. Against internal photoemission, the conduction edges of insulators other than silica lay 0.5 eV too low on silicon, on average, and 0.5 eV too high on germanium. Barriers for holes were 0.7 eV too high on average, and Al₂O₃'s and HfO₂'s on silicon 0.9 to 2.3 eV too high. Nine of the alloy channels weren't compared, SiGe among them. The channel's gap, which the barrier for electrons subtracts, is unchecked, as are the density, the permittivity and the bonds.", "properties": {}}, "caveats": ["By our own rule, a cell is partly crystallised if its cations' strongest Bragg peak is over half a perfect crystal's. Glassy ones have 0.15 to 0.4 of it, and some lie between.", "The hybrid's gaps of these glasses can miss those of real films by about 2 eV either way. Silica's is 9.9 eV against a measured 8.9 (Afanas'ev and Stesmans, 2000)."], "quench_ps": 13.8, "partly_crystallised": false, "density_g_cm3": 2.142, "optical_permittivity_zz": 2.053, "gap_ev": {"r2scan": 5.511, "hse06": 6.561, "dielectric_dependent_pbe0": 9.756, "dielectric_dependent_pbe0_with_vibrations": 9.357}, "cations": {"Al": {"anions_around": 4.211, "median_bond_angstrom": 1.767}, "P": {"anions_around": 4.0, "median_bond_angstrom": 1.53}}, "largest_force_left_ev_angstrom": 0.062, "structure_from_learned_potential": {"lattice_angstrom": [[12.17, 0.0, 0.0], [0.0, 12.17, 0.0], [0.0, 0.0, 12.17]], "sites_fractional": [["Al", 0.8618, 0.4874, 0.1596], ["O", 0.8338, 0.1525, 0.6843], ["O", 0.9139, 0.6643, 0.3595], ["O", 0.9307, 0.8162, 0.154], ["O", 0.484, 0.5321, 0.7584], ["O", 0.7374, 0.9698, 0.0966], ["Al", 0.2233, 0.9747, 0.2219], ["Al", 0.1586, 0.8243, 0.4487], ["O", 0.1039, 0.5418, 0.6648], ["P", 0.1605, 0.2102, 0.2757], ["O", 0.9244, 0.507, 0.0259], ["O", 0.8253, 0.465, 0.3112], ["P", 0.4292, 0.9352, 0.0682], ["O", 0.5404, 0.685, 0.6292], ["O", 0.3223, 0.9276, 0.1304], ["O", 0.8096, 0.3462, 0.1492], ["O", 0.6073, 0.6452, 0.9896], ["P", 0.9843, 0.9016, 0.2261], ["O", 0.0026, 0.0672, 0.4418], ["O", 0.2178, 0.8365, 0.8987], ["P", 0.2833, 0.6358, 0.1127], ["Al", 0.6461, 0.9001, 0.1781], ["O", 0.6252, 0.0955, 0.6686], ["O", 0.4611, 0.3258, 0.6819], ["Al", 0.8049, 0.2703, 0.0282], ["P", 0.9857, 0.4155, 0.9636], ["O", 0.4588, 0.7223, 0.8157], ["O", 0.0902, 0.9445, 0.1762], ["O", 0.4669, 0.8322, 0.3486], ["O", 0.5856, 0.1474, 0.4421], ["O", 0.3239, 0.2503, 0.5547], ["O", 0.1355, 0.9396, 0.5347], ["O", 0.5293, 0.9673, 0.8231], ["O", 0.119, 0.3602, 0.5779], ["P", 0.452, 0.061, 0.8603], ["P", 0.5602, 0.6316, 0.5073], ["O", 0.1887, 0.5321, 0.4786], ["O", 0.1773, 0.6324, 0.874], ["O", 0.2749, 0.4333, 0.803], ["Al", 0.9455, 0.5241, 0.3607], ["Al", 0.6626, 0.0039, 0.7815], ["O", 0.8557, 0.8289, 0.4756], ["P", 0.1011, 0.4829, 0.5543], ["O", 0.3653, 0.1006, 0.7892], ["O", 0.3633, 0.456, 0.557], ["O", 0.1168, 0.1307, 0.6023], ["P", 0.0584, 0.0359, 0.5474], ["Al", 0.1831, 0.2419, 0.5382], ["O", 0.1921, 0.3207, 0.2266], ["O", 0.7816, 0.9513, 0.7125], ["Al", 0.314, 0.5973, 0.5209], ["Al", 0.7807, 0.3291, 0.2935], ["P", 0.5771, 0.8478, 0.4047], ["P", 0.451, 0.6451, 0.7179], ["O", 0.3412, 0.6491, 0.6583], ["Al", 0.4765, 0.6988, 0.9581], ["O", 0.7514, 0.5825, 0.1288], ["O", 0.4933, 0.3268, 0.475], ["P", 0.8385, 0.0345, 0.6365], ["P", 0.5894, 0.2746, 0.8949], ["Al", 0.6354, 0.0459, 0.5292], ["O", 0.2318, 0.5259, 0.1398], ["P", 0.1558, 0.74, 0.9346], ["O", 0.1712, 0.2176, 0.3997], ["O", 0.2368, 0.1169, 0.2362], ["O", 0.0754, 0.372, 0.0421], ["O", 0.3765, 0.622, 0.0297], ["O", 0.0303, 0.753, 0.9485], ["O", 0.6446, 0.3224, 0.3464], ["O", 0.4468, 0.6253, 0.4526], ["O", 0.0092, 0.4919, 0.2311], ["O", 0.5404, 0.1548, 0.8942], ["O", 0.6204, 0.7335, 0.4457], ["O", 0.8434, 0.1327, 0.0419], ["O", 0.6567, 0.8991, 0.3233], ["O", 0.683, 0.29, 0.5513], ["P", 0.9446, 0.7634, 0.4289], ["O", 0.962, 0.9986, 0.6297], ["O", 0.6306, 0.5355, 0.5106], ["P", 0.4064, 0.3419, 0.5709], ["O", 0.3258, 0.6904, 0.2183], ["O", 0.9917, 0.4906, 0.4915], ["O", 0.7255, 0.0418, 0.9039], ["O", 0.792, 0.7345, 0.9932], ["O", 0.2395, 0.8841, 0.3338], ["O", 0.048, 0.7401, 0.4973], ["O", 0.037, 0.4529, 0.8569], ["O", 0.8945, 0.945, 0.9689], ["O", 0.9063, 0.9941, 0.2555], ["O", 0.269, 0.7278, 0.4559], ["O", 0.6558, 0.7619, 0.1474], ["O", 0.5679, 0.9224, 0.5055], ["Al", 0.7036, 0.2213, 0.675], ["Al", 0.9362, 0.1203, 0.3236], ["O", 0.4949, 0.3547, 0.8992], ["O", 0.6634, 0.2808, 0.9942], ["O", 0.0195, 0.8412, 0.337], ["O", 0.1924, 0.7128, 0.0647], ["Al", 0.3373, 0.7724, 0.336], ["O", 0.4601, 0.8304, 0.0113], ["Al", 0.1569, 0.5104, 0.7989], ["Al", 0.9151, 0.8069, 0.0089], ["P", 0.7038, 0.6784, 0.0649], ["Al", 0.1241, 0.4319, 0.1636], ["O", 0.9012, 0.3246, 0.9374], ["O", 0.8367, 0.2127, 0.3455], ["O", 0.5219, 0.968, 0.1455], ["O", 0.4101, 0.0285, 0.9805], ["Al", 0.4111, 0.4108, 0.7922], ["O", 0.042, 0.1814, 0.2457], ["O", 0.781, 0.0362, 0.5247], ["P", 0.8013, 0.022, 0.0024], ["P", 0.6071, 0.2714, 0.4522], ["O", 0.6628, 0.2875, 0.7932]]}, "structure_after_r2scan": {"lattice_angstrom": [[12.125, 0.203, -0.002], [0.203, 12.354, 0.114], [-0.002, 0.114, 11.995]], "sites_fractional": [["Al", 0.8637, 0.4887, 0.157], ["O", 0.8377, 0.1492, 0.6804], ["O", 0.9288, 0.6649, 0.3562], ["O", 0.9264, 0.8242, 0.1607], ["O", 0.4856, 0.5263, 0.7574], ["O", 0.7293, 0.977, 0.0917], ["Al", 0.2201, 0.971, 0.2273], ["Al", 0.151, 0.8231, 0.4499], ["O", 0.1041, 0.5459, 0.6636], ["P", 0.1572, 0.2086, 0.2754], ["O", 0.9208, 0.5043, 0.0189], ["O", 0.8283, 0.4693, 0.3113], ["P", 0.4196, 0.9339, 0.0624], ["O", 0.5342, 0.679, 0.6246], ["O", 0.3125, 0.9293, 0.1251], ["O", 0.8128, 0.3506, 0.1503], ["O", 0.6101, 0.6536, 0.9871], ["P", 0.9797, 0.908, 0.2314], ["O", 0.0114, 0.0664, 0.4391], ["O", 0.2245, 0.816, 0.8989], ["P", 0.2875, 0.6308, 0.1224], ["Al", 0.6407, 0.9038, 0.1725], ["O", 0.6311, 0.0935, 0.6638], ["O", 0.4612, 0.3254, 0.6767], ["Al", 0.8089, 0.2718, 0.032], ["P", 0.9868, 0.4144, 0.959], ["O", 0.4548, 0.7147, 0.8135], ["O", 0.0856, 0.9483, 0.1808], ["O", 0.4577, 0.843, 0.3573], ["O", 0.5972, 0.1476, 0.4335], ["O", 0.3205, 0.2579, 0.5486], ["O", 0.1448, 0.9383, 0.5367], ["O", 0.5419, 0.9729, 0.8306], ["O", 0.1178, 0.3614, 0.5892], ["P", 0.4594, 0.0661, 0.8609], ["P", 0.5533, 0.6348, 0.499], ["O", 0.185, 0.5246, 0.4754], ["O", 0.1676, 0.6199, 0.8862], ["O", 0.2753, 0.4322, 0.8001], ["Al", 0.949, 0.5247, 0.3589], ["Al", 0.6724, 0.0058, 0.7809], ["O", 0.8395, 0.8168, 0.4698], ["P", 0.0986, 0.4815, 0.5568], ["O", 0.3843, 0.113, 0.7779], ["O", 0.3696, 0.4584, 0.546], ["O", 0.1229, 0.1288, 0.6018], ["P", 0.0675, 0.0353, 0.5474], ["Al", 0.1794, 0.2448, 0.5397], ["O", 0.1955, 0.3108, 0.2167], ["O", 0.7918, 0.9503, 0.7137], ["Al", 0.3062, 0.5934, 0.5201], ["Al", 0.7851, 0.3361, 0.2966], ["P", 0.5723, 0.8532, 0.4055], ["P", 0.4479, 0.6382, 0.7165], ["O", 0.3366, 0.6412, 0.6586], ["Al", 0.4733, 0.6993, 0.9588], ["O", 0.7556, 0.5896, 0.1285], ["O", 0.4915, 0.319, 0.4671], ["P", 0.846, 0.0327, 0.6352], ["P", 0.5892, 0.2691, 0.9009], ["Al", 0.6436, 0.044, 0.5238], ["O", 0.2415, 0.5208, 0.1511], ["P", 0.1551, 0.73, 0.9411], ["O", 0.1556, 0.2308, 0.3997], ["O", 0.2342, 0.1095, 0.2528], ["O", 0.0843, 0.3798, 0.0355], ["O", 0.3796, 0.6207, 0.0355], ["O", 0.0309, 0.7565, 0.9551], ["O", 0.6464, 0.326, 0.3415], ["O", 0.4374, 0.6377, 0.4439], ["O", 0.0131, 0.4889, 0.2283], ["O", 0.5384, 0.1537, 0.9166], ["O", 0.6145, 0.7363, 0.4434], ["O", 0.8439, 0.1342, 0.05], ["O", 0.649, 0.9018, 0.3193], ["O", 0.6814, 0.2893, 0.5493], ["P", 0.9402, 0.7617, 0.4317], ["O", 0.9709, 0.9978, 0.6299], ["O", 0.6212, 0.5362, 0.4955], ["P", 0.4061, 0.3426, 0.5641], ["O", 0.3297, 0.6852, 0.2268], ["O", 0.9878, 0.4892, 0.4948], ["O", 0.7356, 0.0571, 0.8977], ["O", 0.7937, 0.7421, 0.9926], ["O", 0.237, 0.8751, 0.335], ["O", 0.0398, 0.7467, 0.5092], ["O", 0.0317, 0.4487, 0.8468], ["O", 0.8959, 0.9498, 0.9736], ["O", 0.9008, 0.0013, 0.2596], ["O", 0.256, 0.7212, 0.4608], ["O", 0.6555, 0.7673, 0.1461], ["O", 0.573, 0.9251, 0.5079], ["Al", 0.7049, 0.2171, 0.6732], ["Al", 0.9377, 0.1243, 0.3239], ["O", 0.4939, 0.3505, 0.8999], ["O", 0.6665, 0.2815, 0.9981], ["O", 0.015, 0.8467, 0.3449], ["O", 0.1898, 0.7037, 0.0741], ["Al", 0.3398, 0.7631, 0.3485], ["O", 0.4528, 0.8297, 0.0076], ["Al", 0.1545, 0.508, 0.7994], ["Al", 0.9147, 0.8125, 0.0138], ["P", 0.7055, 0.6854, 0.0634], ["Al", 0.1314, 0.4306, 0.1615], ["O", 0.9083, 0.3204, 0.9408], ["O", 0.843, 0.2212, 0.3532], ["O", 0.5126, 0.9671, 0.1383], ["O", 0.398, 0.0249, 0.9702], ["Al", 0.4122, 0.4078, 0.7895], ["O", 0.0404, 0.1818, 0.2388], ["O", 0.7902, 0.0322, 0.5207], ["P", 0.8021, 0.0293, 0.0036], ["P", 0.6099, 0.2699, 0.4466], ["O", 0.6588, 0.2741, 0.7946]]}, "run_times": ["r²SCAN and HSE06 on the channel's crystal in our DFT code (8 atoms): 227 s on 16 vCPUs (AMD EPYC).", "melt, quench and vibrations of the glass with PET-MAD, 6 runs (114 atoms): 1,860 to 2,666 s each on 4 vCPUs (AMD EPYC, Intel Xeon).", "r²SCAN relaxation of the glass in our DFT code, 6 runs (114 atoms): 264 to 468 s each on 16 vCPUs (AMD EPYC, Intel Xeon).", "levels of the glass in our DFT code, once with HSE06 and twice with dielectric-dependent PBE0, 6 runs (114 atoms): 201 to 422 s each on 16 vCPUs (AMD EPYC).", "melt and quench of the insulator on the channel with PET-MAD, 10 runs (242 atoms): 917 to 1,650 s each on 16 vCPUs (AMD EPYC).", "r²SCAN relaxation of the stack in our DFT code, 10 runs (242 atoms): 209 to 518 s each on 16 vCPUs (AMD EPYC, Intel Xeon)."]}